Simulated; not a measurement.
{"formula": "Y5Si3", "space_group": "P6_3/mcm", "property": "relaxed structure and ground state", "method": {"name": "LAK", "program": "VASP 6.6.1", "in_general": "The crystal is relaxed with density functional theory in VASP, a plane-wave PAW code, using LAK, a meta-GGA functional, with spin. DFT starts from a learned potential's guess (PET-MAD or PET-OMat) where that lies near the starting structure, and from the starting structure too where the guess goes far. A few collinear magnetic orders are tried wherever a moment survives, and the relaxation keeps the starting symmetry unless such an order lowers it. All this is at 0 K, for perfectly ordered crystals, without zero-point energy, spin–orbit coupling, a Hubbard U or long-range dispersion forces. VASP gives the energies, forces and stresses, and our own optimiser moves the atoms and the cell, with the stress corrected for the finite cutoff."}, "structure": {"cell": {"a": 8.508, "c": 6.434}, "sites": [["Y", "4d", "1/3", "2/3", 0], ["Y", "6g", 0.2439, 0, 0.25], ["Si", "6g", 0.6059, 0, 0.25]], "relaxed_in": "LAK", "starting_structure": "a calculated one from the Materials Project", "before_relaxation": {"space_group": "P6_3/mcm", "cell": {"a": 8.453, "c": 6.401}, "sites": [["Y", "4d", "1/3", "2/3", 0], ["Y", "6g", 0.2434, 0, 0.25], ["Si", "6g", 0.6061, 0, 0.25]]}}, "values": {"volume_Å3_per_atom": 25.21, "density_g_per_cm3": 4.35, "formation_energy_eV_per_atom": -0.708, "band_gap_eV": 0.0, "magnetic_order": "none"}, "notes_on_the_results": {"notes": ["Relaxed Y₅Si₃: space group P6_3/mcm, 16 atoms in the primitive cell, 25.21 Å³ per atom, 4.35 g/cm³", "Neighbours: Y1 has 6 Si at 3.07 Å and 8 Y (2 at 3.22 and 6 at 3.66 Å). Y2 has 5 Si (2 at 2.93, 1 at 3.08 and 2 at 3.46 Å) and 6 Y (2 at 3.59 and 4 at 3.66 Å). Si has 9 Y (7 at 2.93 to 3.08 and 2 at 3.46 Å). The shortest Si–Si distance is 3.69 Å.", "Formation energy: −0.708 eV per atom, from hcp Y (space group P6_3/mmc, ferromagnetic in LAK, unlike the real metal) and Si (space group Fd-3m).", "Magnetism: no moments. No lower state came from starting with parallel spins.", "Band gap (LAK): none, so it is a metal. The density of states at the Fermi level, averaged over about 0.1 eV, is 0.51 per eV per atom."]}, "run_times": {"this_calculation": ["VASP, LAK single point, 4 runs (16 atoms): from 4.6 min (80 k-points, light settings) to 17 min (80 k-points, spin-polarised, light settings) on 4 vCPUs, summing to 40 min.", "The learned potential PET-OMat, finite-difference Hessian to precondition DFT's relaxation (16 atoms): 11 s on 4 vCPUs (AMD EPYC).", "VASP, LAK relaxation (16 atoms, 80 k-points, 4 steps): 15 min on 16 vCPUs (AMD EPYC).", "VASP, LAK single point with band energies (16 atoms, 150 k-points, bands at 60 k-points): 11 min on 16 vCPUs (Intel Xeon).", "Together these used 9.5 vCPU-hours."]}}